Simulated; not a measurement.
{"formula": "BaGa(PO4)2", "space_group": "C2/m", "property": "magnetic ground state among collinear orders", "method": {"name": "r²SCAN", "program": "dft", "known_error": "On oxides and halides that come out as metals without a U in our tests, it told rightly whether a magnet has a net moment or is an antiferromagnet in 25 of 44, and gave moments to 32 of 38 that have no magnetic order. Its competing phases and elements may have used any of our builds. Put on one zero, their energies agreed within 0.13 meV per atom in nine of ten, but about one magnetic run in fifty ended in another state."}, "notes": ["The moments are spins alone, and a site's is that within a sphere whose radius is about 0.4 of its atom's shortest bond.", "A label such as O1 counts that element's sites, in the structure's order.", "r²SCAN can give a metal moments that are too large, or that the real one lacks, and can choose the wrong order."], "caution": "Some of these results are doubtful; see the notes after them.", "structure": {"cell": {"a": 8.073, "b": 5.167, "c": 7.777, "beta": 94.58}, "sites": [["Ba", "2a", 0, 0, 0], ["Ga", "2c", 0, 0, 0.5], ["P", "4i", 0.3749, 0, 0.7008], ["O", "4i", 0.2397, 0, 0.5498], ["O", "4i", 0.3142, 0, 0.881], ["O", "8j", 0.0171, 0.2563, 0.3168]], "relaxed_in": "r²SCAN", "starting_structure": "a calculated one from the Alexandria database"}, "values": {"magnetic_order": "ferromagnetic", "kind_of_order_is_decided_in_this_method": false, "net_moment_μB_per_formula_unit": 1.0, "magnetisation_T": 0.072, "site_moments_μB": {"O1": 0.17, "O2": 0.06, "O3": 0.08}, "spin_polarisation_at_fermi_level_percent": -97, "whole_band_gap_of_the_insulating_spin_eV": 6.07, "list_of_orders": [{"order": "parallel spins", "energy_meV_per_magnetic_atom": 0}, {"order": "spins opposed in none of the O1–O1 pairs at 3.89 Å and all at 7.45 Å", "energy_meV_per_magnetic_atom": 0.7}, {"order": "spins opposed in all of the O1–O1 pairs at 3.89 Å and all at 7.45 Å", "energy_meV_per_magnetic_atom": 13.0}, {"order": "spins opposed in all of the O1–O1 pairs at 3.89 Å and none at 7.45 Å", "energy_meV_per_magnetic_atom": 13.9}]}, "ground_state": {"method": "r²SCAN", "program": "dft", "energy_above_hull_meV_per_atom": 83}, "notes_on_the_results": {"notes": ["By their coarse meshes of k-points, the list's energies can be several meV off.", "The polarisation is averaged over about 0.1 eV, and is negative since it favours the minority spin.", "The magnetic order is undecided, since the lowest states are too close to rank with confidence. One of them has opposed spins and no net moment, and the values are for another.", "This is the lowest state found from 12 collinear starts. The list's distances and energies, per magnetic atom, are from rougher runs with fewer k-points, on the structure relaxed from parallel spins. With the full k-points, and relaxed only where that promised a gain, the best other state lies 0.7 meV per magnetic atom higher. The list leaves out further states, from +14.3 up. The atoms that count as magnetic here are 1/4 of the O.", "The ground state's Fermi level lies about 0.4 eV below a gap of about 5.5 eV, with 1 hole between them for every 12 atoms. It is a half-metal, with its gap in the majority spin. The crystal's carriers and moments are those of holes in its anions' p bands. A functional without exact exchange spreads such holes too far, and so can a hybrid on the same symmetric structure. A real crystal would probably trap them, on single anions or in bonds between two, and not be a magnetic metal."]}}